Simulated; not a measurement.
{"formula": "Nb6V2W", "space_group": "P-1", "property": "relaxed structure and formation energy", "method": {"name": "r²SCAN", "program": "dft", "known_error": "On magnetic metals in our tests, it missed measured formation enthalpies by 0.08 eV per atom and volumes by 2% on average. Its competing phases and elements may have used any of our builds. Put on one zero, their energies agreed within 0.13 meV per atom in nine of ten, but about one magnetic run in fifty ended in another state."}, "notes": ["A learned potential took the relaxation's first steps, and DFT finished it. No distortion of lower symmetry was looked for, except any that an order of spins or orbitals brings, so the crystal may be unstable against one.", "The values with spin–orbit coupling rest on a further run, with no atom moved and the spins started along c. All the others leave it out.", "The hull is built from a list of measured and predicted phases of these elements, in the same method. Most of those were relaxed by a learned potential and then loosely by DFT, which in a few left the potential's cell as it was.", "In our tests the cohesive energies of 22 transition metals missed by 0.4 eV per atom on average, and a compound carries its elements' errors in proportion.", "The states at the Fermi level are averaged over about 0.1 eV.", "A label such as Nb1 counts that element's sites, in the structure's order.", "The formation energy is relative to bcc Nb, bcc V and bcc W.", "Our list of phases has no other structure of this formula, so none was compared.", "r²SCAN can give a metal moments that are too large, or that the real one lacks, and can choose the wrong order."], "values": {"formation_energy_eV_per_atom": 0.021, "energy_above_hull_meV_per_atom": 65, "cohesive_energy_eV_per_atom": 6.19, "band_gap_eV": 0.0, "states_at_fermi_level_per_eV_per_atom": 0.94, "unenhanced_sommerfeld_coefficient_mJ_per_K2_per_mol_of_atoms": 2.21, "density_g_per_cm3": 9.2, "volume_Å3_per_atom": 16.91, "magnetic_order": "antiferromagnetic", "kind_of_order_is_decided_in_this_method": true, "net_moment_μB_per_formula_unit": 0.0, "formation_energy_with_spin_orbit_eV_per_atom": 0.024, "band_gap_with_spin_orbit_eV": 0.0, "states_at_fermi_level_with_spin_orbit_per_eV_per_atom": 0.94, "dimensions_of_bonding": 3, "is_polar": false, "nearest_neighbours_Å": {"Nb–V": 2.72, "Nb–W": 2.77, "Nb–Nb": 2.78}, "neighbours": {"Nb1": "2 W at 2.77 and 3.23 Å, 10 Nb at 2.79 to 3.29 Å and 2 V at 2.85 and 3.24 Å", "Nb2": "8 Nb (5 at 2.78 to 2.80 and 3 at 3.23 Å), 4 V (2 at 2.79 to 2.82 and 2 at 3.21 to 3.25 Å) and 2 W at 2.84 and 3.24 Å", "Nb3": "4 V (2 at 2.72 to 2.76 and 2 at 3.18 to 3.19 Å), 8 Nb at 2.78 to 3.29 Å and 2 W at 2.86 and 3.29 Å", "V": "10 Nb at 2.72 to 3.25 Å and 4 V (1 at 2.75, 2 at 2.79 and 1 at 3.17 Å)", "W": "12 Nb (6 at 2.77 to 2.86 and 6 at 3.23 to 3.29 Å) and 2 W at 2.79 Å"}, "lowest_mixture_of_other_formulas": [{"formula": "Nb", "share_of_atoms": 0.481}, {"formula": "Nb2V3W", "space_group": "R-3m", "share_of_atoms": 0.444, "formation_energy_eV_per_atom": -0.089, "structure_is_from": "Alexandria"}, {"formula": "NbW", "space_group": "Fd-3m", "share_of_atoms": 0.074, "formation_energy_eV_per_atom": -0.058, "structure_is_from": "OQMD"}], "energy_above_that_mixture_meV_per_atom": 65}, "structure": {"cell": {"a": 2.787, "b": 7.014, "c": 7.979, "alpha": 100.33, "beta": 90.42, "gamma": 97.03}, "sites": [["Nb", "2i", 0.2215, 0.6686, 0.112], ["Nb", "2i", 0.3379, 1.0011, 0.6652], ["Nb", "2i", 0.4393, 0.3366, 0.2318], ["V", "2i", 0.1198, 0.3352, 0.5527], ["W", "1a", 0, 0, 0]], "relaxed_in": "r²SCAN", "before_relaxation": {"source": "a calculated one from the Alexandria database", "space_group": "P-1", "cell": {"a": 2.798, "b": 7.08, "c": 7.944, "alpha": 100.74, "beta": 90.14, "gamma": 97.44}, "sites": [["Nb", "2i", 0.2232, 0.6701, 0.1151], ["Nb", "2i", 0.3332, 0.9982, 0.6634], ["Nb", "2i", 0.4429, 0.339, 0.2328], ["V", "2i", 0.1157, 0.3397, 0.5508], ["W", "1a", 0, 0, 0]]}}, "run_times": {"relaxation_and_ground_state": ["The learned potential PET-OMat, first guess at the structure, which DFT may not use (9 atoms): 8 s on 4 vCPUs (Intel Xeon).", "r²SCAN single point (9 atoms, 72 k-points, spin-polarised): 19 s on 4 vCPUs (AMD EPYC).", "r²SCAN single point, 24 runs: from 7 s (9 atoms, 264 k-points, light settings) to 67 s (18 atoms, 144 k-points, spin-polarised, light settings) on 16 vCPUs, summing to 9.7 min.", "r²SCAN relaxation, 3 runs (spin-polarised): from 47 s (9 atoms, 280 k-points, 7 steps) to 59 s (9 atoms, 624 k-points, 5 steps) on 16 vCPUs, summing to 2.6 min.", "r²SCAN single point with band energies (18 atoms, 300 k-points, bands at 368 k-points, spin-polarised): 68 s on 16 vCPUs (AMD EPYC).", "r²SCAN single point with density of states (18 atoms, 72 k-points, 576-point k-mesh for the density of states, spin-polarised): 39 s on 16 vCPUs (AMD EPYC).", "r²SCAN+SOC single point with density of states (18 atoms, 72 k-points, 576-point k-mesh for the density of states): 3.7 min on 16 vCPUs (AMD EPYC).", "Together these used 4.8 vCPU-hours."]}}